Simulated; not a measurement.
{"material": "amorphous Ti₆₉Bi₃₁ oxide", "nominal_atomic_percent": {"Bi": 10.9, "O": 64.85, "Ti": 24.25}, "how_its_cells_were_made": "The learned potential PET-MAD-S 1.6 cooled 6 melts of about 99 atoms (starting temperature 3400 to 3900 K) at 75 to 87 K/ps, with its pressure corrected to DFT's, to 45% of their starting temperature, and then to 300 K in a few ps. VASP, in r²SCAN+rVV10 without spin, then relaxed each glass's atoms and volume at 0 K. Springs kept the hot anions from pairing. So fast a quench leaves more disorder than a real glass has, and the composition may really crystallise or unmix.", "cell": "Number 2 of 6. One cell's values scatter about the glass's.", "atoms_in_the_cell": {"Bi": 12, "O": 66, "Ti": 24}, "structure": {"method": "A learned potential's quench, last relaxed in r²SCAN+rVV10 by our DFT code.", "cubic_cell_side_angstrom": 10.931, "positions_angstrom": {"Bi": [[6.76, 1.08, 4.68], [3.89, 2.76, 2.69], [1.06, 4.93, 1.79], [2.06, 0.45, 0.71], [10.66, 2.16, 3.09], [4.27, 4.01, 6.27], [6.77, 3.59, 9.17], [4.15, 7.03, 8.07], [7.09, 0.51, 1.1], [9.4, 0.11, 8.88], [1.49, 9.41, 7.74], [0.84, 5.54, 8.44]], "O": [[0.61, 3.28, 7.63], [9.41, 0.95, 10.86], [7.7, 5.91, 9.06], [1.13, 9.08, 3.23], [8.56, 2.63, 1.84], [0.4, 0.09, 4.7], [4.18, 7.24, 1.5], [3.46, 4.58, 1.15], [10.32, 4.41, 9.87], [3.5, 9.04, 3.69], [10.18, 3.16, 5.21], [2.89, 2.11, 6.66], [2.15, 6.41, 3.29], [0.15, 9.54, 9.89], [3.3, 0.43, 8.5], [5.43, 10.47, 5.47], [0.14, 2.92, 0.97], [5.1, 8.15, 9.82], [4.63, 8.99, 7.23], [7.83, 10.03, 6.22], [10.04, 4.52, 3.01], [6.55, 6.81, 0.35], [10.91, 6.0, 5.11], [1.14, 7.72, 1.09], [6.38, 5.38, 6.41], [9.04, 2.4, 8.81], [10.77, 6.71, 10.06], [6.17, 4.4, 1.86], [3.52, 7.2, 5.84], [8.08, 4.06, 10.85], [4.87, 4.89, 4.35], [5.17, 10.66, 10.88], [1.75, 3.39, 3.05], [9.31, 1.17, 6.53], [5.89, 1.13, 2.77], [2.63, 4.96, 9.4], [7.17, 6.66, 2.92], [5.2, 4.8, 10.23], [0.51, 0.69, 8.28], [6.83, 7.71, 7.64], [6.53, 9.1, 1.52], [9.58, 7.1, 7.52], [2.64, 0.77, 2.88], [7.22, 9.63, 9.08], [1.11, 7.89, 6.05], [10.35, 9.49, 6.91], [1.97, 2.52, 9.89], [8.91, 4.47, 6.91], [9.46, 8.73, 1.71], [3.16, 9.47, 1.05], [8.96, 5.93, 1.26], [2.29, 4.91, 6.06], [9.7, 8.82, 4.53], [5.75, 0.52, 7.85], [4.5, 2.72, 8.99], [2.22, 7.54, 8.63], [8.98, 0.15, 3.67], [5.87, 7.68, 4.83], [4.98, 2.05, 5.49], [2.86, 10.42, 5.83], [7.72, 4.36, 4.04], [0.18, 0.15, 1.89], [8.46, 6.52, 5.32], [3.74, 2.04, 0.66], [8.65, 7.85, 10.51], [6.48, 1.8, 10.33]], "Ti": [[9.86, 2.88, 7.11], [7.99, 6.18, 7.11], [8.07, 4.38, 2.15], [1.94, 6.4, 5.15], [2.07, 10.44, 4.1], [10.6, 8.26, 0.07], [1.8, 1.91, 8.23], [2.49, 8.02, 2.25], [9.48, 4.79, 4.81], [7.77, 7.61, 1.59], [3.47, 3.64, 10.32], [7.04, 7.82, 9.53], [9.58, 2.77, 10.83], [4.5, 8.71, 5.21], [4.89, 8.82, 0.61], [10.25, 9.84, 2.95], [4.09, 0.66, 6.65], [5.15, 5.58, 0.97], [6.4, 5.86, 4.58], [9.61, 10.56, 5.58], [4.95, 0.92, 9.49], [10.18, 7.64, 5.86], [6.49, 9.64, 7.32], [9.1, 5.75, 10.35]]}}, "density": {"method": "The volume that VASP's r²SCAN+rVV10 gave after the learned potential's quench.", "known_error": "It was 4% from the measured density (root mean square) in 45 oxide glasses and dense films.", "g_per_cm3": 5.99}, "thermal_conductivity": {"method": "Calculated by the harmonic theory of Allen and Feldman, in r²SCAN+rVV10 without spin, by our plane-wave PAW DFT code. That relaxed the cell's atoms again at its volume, to 0.003 eV/Å, and found its force constants by perturbation theory, at 500 eV and Γ. They were interpolated to 4×4×4 wavevectors, with the long-ranged forces of the Born charges. A mode's diffusivity sums its couplings to the others by the heat flux, and we gave that sum's delta function a Gaussian's standard deviation of 1.1 meV, which is four spacings of the lower half of the modes. The modes have Bose–Einstein statistics, and the structure is frozen at every temperature. Anharmonicity, the long free paths of sound waves, any electrons' heat and a film's interfaces are left out.", "known_error": "It usually reads low, and it failed its check on films. For about 55 bulk oxide glasses at room temperature, it gave a median 0.8 of the measured value, and 0.65 to 1.1 for eight in ten. About a quarter of those were measured as diffusivities, which we multiplied by our own heat capacities. For 19 oxide and nitride films the median was 0.8 too, but that range was 0.5 to 1.6, and it predicted the changes between one laboratory's films no better than assuming none. In–Zn and In–Ga–Zn oxides read 0.45 to 0.75, and no oxide of Hf or Zr could be checked. Other temperatures are nearly unchecked, and the cold values can be much lower still, as Si₃N₄'s was at 100 K.", "at_300_k_w_per_m_k": 0.882, "along_x_y_and_z_at_300_k_w_per_m_k": [0.897, 0.884, 0.864], "by_temperature_w_per_m_k": {"100 K": 0.389, "150 K": 0.575, "200 K": 0.713, "250 K": 0.812, "300 K": 0.882, "400 K": 0.969, "500 K": 1.02, "600 K": 1.05}}, "dielectric_response": {"method": "Perturbation theory in r²SCAN+rVV10 by our DFT code, on a shifted 2×2×2 mesh, with the ions' part from the harmonic modes at Γ. One soft mode can dominate that part in a cell.", "known_error": "These weren't themselves checked against measurements. In 356 oxide cells both constants were a median 2% above those of a method in VASP, whose static constant erred by about 25% against measured oxides. That one was 1.6 to 1.8 times too high for five of nine films with much La or Zr, and only 0.4 to 0.6 of the four highest measured constants, those of Nb₂O₅, SrTa₂O₆, LaLuO₃ and a bismuth borate.", "electronic_dielectric_constant": 5.68, "static_dielectric_constant": 35.6, "mean_born_charges_e": {"Bi": 4.6, "O": -2.72, "Ti": 5.17}}, "run_times": ["r²SCAN+rVV10 relaxation, perturbation theory with a field and Allen–Feldman sums in our DFT code (102 atoms): 749 s on 16 vCPUs (AMD EPYC)."]}